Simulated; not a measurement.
{"formula": "C4H8N16O2", "space_group": "P-1", "property": "spin–orbit splittings at the band edges", "method": {"name": "r²SCAN with spin–orbit coupling", "program": "dft", "known_error": "In our tests on 11 semiconductors with no atom heavier than tellurium, r²SCAN's split-off energies were typically 5% under the measured ones (in Carrier and Wei, arXiv:cond-mat/0403409), while its gaps are usually too narrow, and its spin splittings have had only one test against measurement (Sakano et al., arXiv:1205.3005)."}, "notes": ["The bands, and so the gap, were made self-consistent with spin–orbit coupling, with no atom moved.", "The crystal has an inversion, which with time reversal keeps every level twofold, so no band's spins are split.", "Coordinates of k are in the reciprocal axes of the conventional cell."], "caution": "The crystal's structure or ground state is in some doubt; see the notes after the results.", "structure": {"cell": {"a": 8.309, "b": 8.489, "c": 9.893, "alpha": 85.5, "beta": 112.89, "gamma": 117.83}, "sites": [["C", "2i", 0.0452, 0.0778, 0.3623], ["C", "2i", 0.2184, 0.3972, 0.0019], ["C", "2i", 0.2049, 0.5015, 0.1893], ["C", "2i", 0.3723, 0.871, 0.7553], ["H", "2i", 0.0606, 0.635, 0.3565], ["H", "2i", 0.028, 0.4187, 0.3518], ["H", "2i", 0.0786, 0.8148, 0.0616], ["H", "2i", 0.2151, 0.5722, 0.4982], ["H", "2i", 0.274, 0.375, 0.9269], ["H", "2i", 0.3898, 0.3776, 0.7509], ["H", "2i", 0.4125, 0.6882, 0.3794], ["H", "2i", 0.459, 0.2232, 0.8305], ["O", "2i", 0.0218, 0.2165, 0.7043], ["O", "2i", 0.3229, 0.5872, 0.6775], ["N", "2i", 0.0275, 0.3653, 0.1197], ["N", "2i", 0.0423, 0.3032, 0.0037], ["N", "2i", 0.0935, 0.9442, 0.3606], ["N", "2i", 0.1466, 0.9586, 0.7047], ["N", "2i", 0.1319, 0.5547, 0.3823], ["N", "2i", 0.1774, 0.8284, 0.6899], ["N", "2i", 0.2113, 0.2245, 0.4444], ["N", "2i", 0.2867, 1.0083, 0.4415], ["N", "2i", 0.263, 0.6106, 0.3092], ["N", "2i", 0.3152, 1.0101, 0.1327], ["N", "2i", 0.3266, 0.5264, 0.1181], ["N", "2i", 0.3525, 0.177, 0.4899], ["N", "2i", 0.3717, 0.1742, 0.1846], ["N", "2i", 0.4315, 0.7493, 0.7443], ["N", "2i", 0.475, 0.3483, 0.8447], ["N", "2i", 0.4666, 0.9776, 0.1673]], "relaxed_in": "r²SCAN+rVV10", "starting_structure": "a measured one from the Crystallography Open Database"}, "values": {"r²SCAN_gap_without_the_coupling_eV": 1.72, "r²SCAN_gap_with_the_coupling_eV": 1.72, "valence_top_at": "zone-boundary point k = (0.5, 0, −0.5)", "conduction_bottom_at": "zone-boundary point k = (0.5, 0, −0.5)", "valence_spin_splitting_meV": 0, "valence_spin_splitting_coefficient_α_eV_Å": 0, "conduction_spin_splitting_meV": 0, "conduction_spin_splitting_coefficient_α_eV_Å": 0}, "ground_state": {"method": "r²SCAN+rVV10", "program": "dft", "energy_above_hull_meV_per_atom": 469, "magnetic_order": "none"}, "notes_on_the_results": {"notes": ["Without the coupling, neither edge is a threefold level that lies clear of the other bands, so no split-off energy is given.", "The remaining notes are on the crystal's structure and ground state.", "The crystal's relaxation moved far from the starting structure.", "In our tests on crystals of molecules, so narrow a gap in r²SCAN+rVV10 was typically 25 to 40% narrower than HSE06's, which may itself be too narrow."]}, "run_times": {"this_property": ["r²SCAN single point, 2 runs (60 atoms): 6 s (18 k-points) and 25 s (80 k-points) on 16 vCPUs.", "r²SCAN single point with band energies, 2 runs (60 atoms, 18 k-points): 14 s (bands at 24 k-points) and 26 s (bands at 97 k-points) on 16 vCPUs (Intel Xeon).", "r²SCAN+SOC single point with band energies (60 atoms, 18 k-points, with a search for the band edges over many further k-points): 37 s on 16 vCPUs (Intel Xeon).", "Together these used 29 vCPU-minutes."]}}